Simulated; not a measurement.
{"formula": "YAsO4", "space_group": "I4_1/amd", "property": "relaxed structure and ground state", "method": {"name": "vdW-DF2", "program": "VASP 6.6.1", "in_general": "The crystal is relaxed with density functional theory in VASP, a plane-wave PAW code, using vdW-DF2, a nonlocal van der Waals functional, with spin. DFT starts from a learned potential's guess (PET-MAD or PET-OMat) where that lies near the starting structure, and from the starting structure too where the guess goes far. A few collinear magnetic orders are tried wherever a moment survives, and the relaxation keeps the starting symmetry unless such an order lowers it. All this is at 0 K, for perfectly ordered crystals, without zero-point energy, spin–orbit coupling or a Hubbard U. VASP gives the energies, forces and stresses, and our own optimiser moves the atoms and the cell, with the stress corrected for the finite cutoff."}, "values": {"volume_Å3_per_atom": 14.04, "density_g_per_cm3": 4.49, "formation_energy_eV_per_atom": -2.539, "band_gap_eV": 3.29, "least_direct_gap_eV": 3.29, "magnetic_order": "none"}, "structure": {"origin_choice": 2, "cell": {"a": 7.214, "c": 6.473}, "sites": [["Y", "4a", 0, 0.75, 0.125], ["As", "4b", 0, 0.25, 0.375], ["O", "16h", 0, 0.0686, 0.1982]], "relaxed_in": "vdW-DF2", "starting_structure": "a calculated one from the Materials Project", "before_relaxation": {"space_group": "I4_1/amd", "origin_choice": 2, "cell": {"a": 7.068, "c": 6.311}, "sites": [["Y", "4a", 0, 0.75, 0.125], ["As", "4b", 0, 0.25, 0.375], ["O", "16h", 0, 0.0682, 0.2]]}}, "notes_on_the_results": {"notes": ["Relaxed YAsO₄: space group I4_1/amd, 12 atoms in the primitive cell, 14.04 Å³ per atom, 4.49 g/cm³", "Neighbours: Y has 8 O (4 at 2.35 and 4 at 2.47 Å). As has 4 O at 1.74 Å [AsO₄ tetrahedron, angles 98 to 116°]. O has 1 As at 1.74 Å and 2 Y at 2.35 and 2.47 Å. The shortest Y–Y distance is 3.95 Å.", "Formation energy: −2.539 eV per atom, from hcp Y (space group P6_3/mmc), grey As (space group R-3m) and O₂ molecules.", "Magnetism: no moments survive from a start with parallel spins.", "Band gap (vdW-DF2): 3.29 eV, direct, at Γ."]}, "run_times": {"this_calculation": ["VASP, vdW-DF2 single point, 2 runs (12 atoms): 43 s (3×3×3 k-mesh, spin-polarised, light settings) and 86 s (5×5×5 k-mesh) on 16 vCPUs (AMD EPYC).", "The learned potential PET-OMat, finite-difference Hessian to precondition DFT's relaxation (12 atoms): 10 s on 4 vCPUs (AMD EPYC).", "VASP, vdW-DF2 relaxation (12 atoms, 3×3×3 k-mesh, 5 steps): 2.6 min on 16 vCPUs (AMD EPYC).", "VASP, vdW-DF2 single point with band energies (12 atoms, 4×4×4 k-mesh, bands at 79 k-points): 2.0 min on 16 vCPUs (AMD EPYC).", "Together these used 1.8 vCPU-hours."]}}